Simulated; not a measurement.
{"material": "Cu(111) on Si₃N₄(10−10) (β-silicon nitride structure)", "family": "metal films on covalent crystals", "design": {"metal": "Cu(111)", "substrate": "Si3N4(10-10)"}, "interface": "Cu(111) on Si₃N₄(10−10) (β-silicon nitride structure)", "metal_structure": "fcc", "model": "A clean film on a clean face, at 0 K. It is strained to a common cell with at least six of its atoms to a layer, and never to a smaller one or a multiple of that, even where the two lattices match, so it usually meets the face at many different sites. The work of adhesion is the work to part them, or twice the metal's surface energy if that is less. The contact angle follows from it by the Young–Dupré equation.", "method": "r²SCAN+rVV10 with PAW at 450 eV, in the DFT code. The learned potential PET-MAD searched for the face's reconstruction and the film's placing, and DFT relaxed the lowest that it found, with the ceramic's lower half held and the film's outer layers rigid. There is no dipole correction. Each material's crystal and surface energy, and an insulator's band edges, were calculated once beforehand, and aren't among this design's timed runs.", "check_against_measurements": {"summary": "This method failed its check. The work of adhesion was compared with published wetting, mostly read at second hand. Nearly all is of liquid drops, whose works were divided by 0.78, the median ratio of the liquids' measured tensions to the calculated surface energies. On 27 pairs, changes were 0.65 J/m² off, where 0.45 was allowed and predicting none gives 0.61, and the values were 0.7 J/m² too high on average, perhaps because the measured faces were oxidised. Changes of metal on one crystal were 0.44 off, against 0.70, and changes of crystal 0.92, against 0.36. The angle was not scored, and the height and the barrier are unchecked. Only six of the listed crystals were compared, and no film of Sb, Bi or a compound.", "properties": {}}, "work_of_adhesion_J_per_m2": 2.02, "work_to_part_J_per_m2": 2.02, "work_to_part_before_sides_relax_J_per_m2": 3.15, "work_to_part_by_PET_MAD_J_per_m2": 1.66, "given_back_as_sides_relax_J_per_m2": {"film": 0.27, "ceramic": 0.86}, "contact_angle_degrees": 85, "metal_surface_energy_J_per_m2": 1.85, "ceramic_surface_energy_mean_of_both_faces_J_per_m2": 2.86, "first_layer_above_highest_ceramic_atom_angstrom": 1.88, "first_layer_to_nearest_ceramic_atom": {"Cu–Si": {"least_angstrom": 2.22, "mean_angstrom": 2.73, "film_atoms": 12, "film_atoms_near_the_least": 4, "near_means_within_angstrom": 0.35}, "Cu–N": {"least_angstrom": 1.99, "mean_angstrom": 2.57, "film_atoms": 12, "film_atoms_near_the_least": 5, "near_means_within_angstrom": 0.35}}, "in_the_top_angstrom_of_a_cell_of_the_bare_face": "3 N and 3 Si", "area_angstrom2": 66.2, "film_principal_strains": [0.0055, -0.0012], "angle_as_laid_between_film_shortest_in_plane_bond_and_face_shortest_repeat_degrees": 30.2, "k_mesh": [4, 3, 1], "electron_barrier_with_HSE06_edges_eV": 3.76, "ceramic_HSE06_gap_on_its_mesh_eV": 5.77, "barrier_range_over_the_middle_atoms_eV": 0.94, "barrier_definition": "The bulk's HSE06 conduction edge, lined up on the electrostatic potential at the slab's middle atoms, less the slab's r²SCAN+rVV10 Fermi level. The range is the span of those atoms' line-ups. That span is between single sites of a thin, relaxed slab, and isn't the mean's error. In 173 test designs the innermost atoms alone moved the mean by at most about 0.25 eV.", "bulk_HSE06_and_r2SCAN_edges_seconds_on_16_CPUs": 40, "structure_relaxed_by_PET_MAD": {"cell_angstrom": [[-7.595, 0.0, 0.0], [0.0, -8.712, 0.0], [0.0, 0.0, 30.524]], "elements": ["Si", "Si", "Si", "N", "N", "N", "N", "N", "N", "N", "N", "N", "Si", "Si", "Si", "Si", "Si", "Si", "N", "N", "N", "N", "N", "N", "Si", "Si", "Si", "Si", "Si", "Si", "N", "N", "N", "N", "N", "N", "N", "N", "N", "Si", "Si", "Si", "Si", "Si", "Si", "N", "N", "N", "N", "N", "N", "N", "N", "N", "Si", "Si", "Si", "Si", "Si", "Si", "N", "N", "N", "N", "N", "N", "Si", "Si", "Si", "Si", "Si", "Si", "N", "N", "N", "N", "N", "N", "N", "N", "N", "Si", "Si", "Si", "Cu", "Cu", "Cu", "Cu", "Cu", "Cu", "Cu", "Cu", "Cu", "Cu", "Cu", "Cu", "Cu", "Cu", "Cu", "Cu", "Cu", "Cu", "Cu", "Cu", "Cu", "Cu", "Cu", "Cu", "Cu", "Cu", "Cu", "Cu", "Cu", "Cu", "Cu", "Cu", "Cu", "Cu", "Cu", "Cu", "Cu", "Cu", "Cu", "Cu", "Cu", "Cu", "Cu", "Cu", "Cu", "Cu", "Cu", "Cu"], "positions_angstrom": [[-6.897, -5.082, 6.013], [-6.897, -2.178, 6.013], [-6.897, -7.986, 6.013], [-3.353, -3.631, 5.623], [-3.353, -0.727, 5.623], [-3.353, -6.535, 5.623], [-6.223, -3.63, 5.5], [-6.223, -0.726, 5.5], [-6.223, -6.534, 5.5], [-0.947, -5.082, 6.26], [-0.947, -2.178, 6.26], [-0.947, -7.986, 6.26], [-1.952, -3.63, 6.452], [-1.952, -0.726, 6.452], [-1.952, -6.534, 6.452], [-4.714, -3.63, 6.474], [-4.714, -0.726, 6.474], [-4.714, -6.534, 6.474], [-5.263, -5.082, 7.446], [-5.263, -2.178, 7.446], [-5.263, -7.986, 7.446], [-2.349, -3.63, 8.165], [-2.349, -0.726, 8.165], [-2.349, -6.534, 8.165], [-2.426, -5.082, 9.063], [-2.426, -2.178, 9.063], [-2.426, -7.986, 9.063], [-5.419, -5.082, 9.233], [-5.419, -2.178, 9.233], [-5.419, -7.986, 9.233], [-6.279, -3.63, 9.655], [-6.279, -0.726, 9.655], [-6.279, -6.534, 9.655], [-1.037, -5.082, 10.09], [-1.037, -2.178, 10.09], [-1.037, -7.986, 10.09], [-3.875, -5.082, 10.01], [-3.875, -2.178, 10.01], [-3.875, -7.986, 10.01], [-0.212, -3.63, 10.495], [-0.212, -0.726, 10.495], [-0.212, -6.534, 10.495], [-3.632, -5.082, 11.738], [-3.631, -2.177, 11.737], [-3.631, -7.987, 11.737], [-7.605, -3.623, 12.205], [-7.602, -0.723, 12.206], [-7.605, -6.535, 12.204], [-2.812, -3.629, 12.234], [-2.807, -0.726, 12.226], [-2.812, -6.534, 12.234], [-5.206, -5.08, 12.438], [-5.202, -2.174, 12.443], [-5.202, -7.988, 12.443], [-6.034, -3.627, 12.895], [-6.035, -0.725, 12.906], [-6.034, -6.534, 12.894], [-1.392, -3.629, 13.26], [-1.39, -0.726, 13.256], [-1.392, -6.534, 13.259], [-1.402, -5.082, 14.215], [-1.416, -2.173, 14.222], [-1.417, -7.99, 14.221], [-6.252, -3.627, 14.597], [-6.266, -0.725, 14.611], [-6.254, -6.533, 14.594], [-6.232, -5.081, 15.542], [-6.246, -2.184, 15.555], [-6.243, -7.974, 15.55], [-1.402, -5.081, 15.969], [-1.43, -2.174, 15.973], [-1.431, -7.986, 15.97], [-2.279, -3.63, 16.408], [-2.28, -0.724, 16.484], [-2.278, -6.531, 16.412], [-4.659, -5.081, 16.302], [-4.678, -2.182, 16.316], [-4.674, -7.975, 16.304], [0.127, -5.077, 16.682], [0.101, -2.156, 16.717], [0.103, -7.996, 16.711], [-3.928, -3.632, 16.878], [-3.959, -0.721, 16.894], [-3.928, -6.53, 16.883], [-6.924, -9.416, 18.168], [-8.038, -11.533, 18.705], [-6.937, -5.048, 18.612], [-8.044, -7.272, 18.661], [-9.523, -9.423, 18.787], [-10.676, -11.637, 19.015], [-9.411, -5.059, 18.961], [-10.669, -7.211, 19.011], [-4.388, -9.423, 19.106], [-5.536, -11.568, 18.873], [-4.364, -5.075, 18.892], [-5.547, -7.276, 18.899], [-5.649, -8.662, 20.964], [-6.847, -10.806, 20.812], [-5.629, -4.323, 20.873], [-6.871, -6.458, 20.816], [-8.107, -8.67, 20.748], [-9.338, -10.848, 20.876], [-8.094, -4.272, 20.85], [-9.323, -6.52, 20.918], [-10.609, -8.695, 20.978], [-4.334, -10.882, 21.015], [-10.647, -4.358, 20.981], [-4.347, -6.503, 20.968], [-4.318, -7.953, 22.968], [-5.583, -10.131, 22.968], [-4.318, -3.597, 22.968], [-5.583, -5.775, 22.968], [-6.849, -7.953, 22.968], [-8.115, -10.131, 22.968], [-6.849, -3.597, 22.968], [-8.115, -5.775, 22.968], [-9.381, -7.953, 22.968], [-10.647, -10.131, 22.968], [-9.381, -3.597, 22.968], [-10.647, -5.775, 22.968], [-6.849, -9.405, 25.024], [-8.115, -11.583, 25.024], [-6.849, -5.049, 25.024], [-8.115, -7.227, 25.024], [-9.381, -9.405, 25.024], [-10.647, -11.583, 25.024], [-9.381, -5.049, 25.024], [-10.647, -7.227, 25.024], [-4.318, -9.405, 25.024], [-5.583, -11.583, 25.024], [-4.318, -5.049, 25.024], [-5.583, -7.227, 25.024]]}, "structure_relaxed_by_DFT": {"cell_angstrom": [[-7.595, 0.0, 0.0], [0.0, -8.712, 0.0], [0.0, 0.0, 30.524]], "elements": ["Si", "Si", "Si", "N", "N", "N", "N", "N", "N", "N", "N", "N", "Si", "Si", "Si", "Si", "Si", "Si", "N", "N", "N", "N", "N", "N", "Si", "Si", "Si", "Si", "Si", "Si", "N", "N", "N", "N", "N", "N", "N", "N", "N", "Si", "Si", "Si", "Si", "Si", "Si", "N", "N", "N", "N", "N", "N", "N", "N", "N", "Si", "Si", "Si", "Si", "Si", "Si", "N", "N", "N", "N", "N", "N", "Si", "Si", "Si", "Si", "Si", "Si", "N", "N", "N", "N", "N", "N", "N", "N", "N", "Si", "Si", "Si", "Cu", "Cu", "Cu", "Cu", "Cu", "Cu", "Cu", "Cu", "Cu", "Cu", "Cu", "Cu", "Cu", "Cu", "Cu", "Cu", "Cu", "Cu", "Cu", "Cu", "Cu", "Cu", "Cu", "Cu", "Cu", "Cu", "Cu", "Cu", "Cu", "Cu", "Cu", "Cu", "Cu", "Cu", "Cu", "Cu", "Cu", "Cu", "Cu", "Cu", "Cu", "Cu", "Cu", "Cu", "Cu", "Cu", "Cu", "Cu"], "positions_angstrom": [[-6.897, -5.082, 6.013], [-6.897, -2.178, 6.013], [-6.897, -7.986, 6.013], [-3.353, -3.631, 5.623], [-3.353, -0.727, 5.623], [-3.353, -6.535, 5.623], [-6.223, -3.63, 5.5], [-6.223, -0.726, 5.5], [-6.223, -6.534, 5.5], [-0.947, -5.082, 6.26], [-0.947, -2.178, 6.26], [-0.947, -7.986, 6.26], [-1.952, -3.63, 6.452], [-1.952, -0.726, 6.452], [-1.952, -6.534, 6.452], [-4.714, -3.63, 6.474], [-4.714, -0.726, 6.474], [-4.714, -6.534, 6.474], [-5.263, -5.082, 7.446], [-5.263, -2.178, 7.446], [-5.263, -7.986, 7.446], [-2.349, -3.63, 8.165], [-2.349, -0.726, 8.165], [-2.349, -6.534, 8.165], [-2.426, -5.082, 9.063], [-2.426, -2.178, 9.063], [-2.426, -7.986, 9.063], [-5.419, -5.082, 9.233], [-5.419, -2.178, 9.233], [-5.419, -7.986, 9.233], [-6.279, -3.63, 9.655], [-6.279, -0.726, 9.655], [-6.279, -6.534, 9.655], [-1.037, -5.082, 10.09], [-1.037, -2.178, 10.09], [-1.037, -7.986, 10.09], [-3.875, -5.082, 10.01], [-3.875, -2.178, 10.01], [-3.875, -7.986, 10.01], [-0.212, -3.63, 10.495], [-0.212, -0.726, 10.495], [-0.212, -6.534, 10.495], [-3.628, -5.081, 11.736], [-3.629, -2.177, 11.735], [-3.629, -7.986, 11.735], [-7.603, -3.626, 12.203], [-7.6, -0.726, 12.204], [-7.603, -6.537, 12.202], [-2.807, -3.628, 12.225], [-2.805, -0.725, 12.222], [-2.807, -6.534, 12.225], [-5.204, -5.08, 12.43], [-5.202, -2.174, 12.433], [-5.202, -7.988, 12.432], [-6.032, -3.626, 12.889], [-6.032, -0.725, 12.9], [-6.032, -6.535, 12.888], [-1.391, -3.628, 13.252], [-1.389, -0.726, 13.248], [-1.391, -6.534, 13.251], [-1.406, -5.081, 14.203], [-1.417, -2.172, 14.213], [-1.418, -7.991, 14.211], [-6.263, -3.625, 14.586], [-6.266, -0.725, 14.601], [-6.262, -6.535, 14.584], [-6.239, -5.08, 15.529], [-6.249, -2.183, 15.548], [-6.247, -7.976, 15.544], [-1.42, -5.08, 15.954], [-1.442, -2.173, 15.964], [-1.444, -7.989, 15.96], [-2.293, -3.63, 16.385], [-2.291, -0.724, 16.467], [-2.294, -6.532, 16.385], [-4.662, -5.081, 16.264], [-4.68, -2.185, 16.292], [-4.678, -7.976, 16.288], [0.114, -5.08, 16.666], [0.093, -2.157, 16.705], [0.093, -7.998, 16.699], [-3.943, -3.636, 16.884], [-3.972, -0.724, 16.917], [-3.944, -6.526, 16.883], [-6.936, -9.413, 18.221], [-8.054, -11.533, 18.678], [-6.939, -5.048, 18.583], [-8.053, -7.266, 18.642], [-9.542, -9.415, 18.777], [-10.673, -11.651, 18.991], [-9.396, -5.049, 18.944], [-10.656, -7.191, 18.989], [-4.4, -9.425, 19.1], [-5.546, -11.585, 18.858], [-4.364, -5.076, 18.897], [-5.548, -7.259, 18.883], [-5.658, -8.666, 20.939], [-6.85, -10.799, 20.788], [-5.635, -4.323, 20.863], [-6.871, -6.458, 20.8], [-8.117, -8.668, 20.729], [-9.351, -10.854, 20.856], [-8.095, -4.271, 20.827], [-9.33, -6.517, 20.899], [-10.618, -8.69, 20.955], [-4.335, -10.885, 20.997], [-10.644, -4.361, 20.966], [-4.351, -6.513, 20.952], [-4.324, -7.958, 22.942], [-5.59, -10.136, 22.942], [-4.324, -3.602, 22.942], [-5.59, -5.78, 22.942], [-6.856, -7.958, 22.942], [-8.121, -10.136, 22.942], [-6.856, -3.602, 22.942], [-8.121, -5.78, 22.942], [-9.387, -7.958, 22.942], [-10.653, -10.136, 22.942], [-9.387, -3.602, 22.942], [-10.653, -5.78, 22.942], [-6.856, -9.41, 24.998], [-8.121, -11.588, 24.998], [-6.856, -5.054, 24.998], [-8.121, -7.232, 24.998], [-9.387, -9.41, 24.998], [-10.653, -11.588, 24.998], [-9.387, -5.054, 24.998], [-10.653, -7.232, 24.998], [-4.324, -9.41, 24.998], [-5.59, -11.588, 24.998], [-4.324, -5.054, 24.998], [-5.59, -7.232, 24.998]]}, "run_times": ["search of a film's placings with PET-MAD (132 atoms): 97 s on 16 vCPUs (Intel Xeon).", "r²SCAN+rVV10 relaxation of a slab, 5 runs (48 to 132 atoms): 74 to 770 s each on 16 vCPUs (AMD EPYC, Intel Xeon).", "r²SCAN+rVV10 levels of a slab (132 atoms): 247 s on 16 vCPUs (Intel Xeon)."]}